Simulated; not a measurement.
{"property": "binding energies and charge levels of a defect pair", "host": "bulk hexagonal BN", "formula": "BN", "space_group": "P6_3/mmc", "defect": "Be on a site of B next to a vacancy of N", "symbol": "Be_B–v_N", "method": "The defects' values and the gaps are calculated by DFT, and not measured. The main ones are the hybrid HSE06's, with PBE0's and r²SCAN's beside them where those were obtained. The program is the DFT code, a plane-wave PAW code, at 420 eV, with one mean-value k-point in each supercell. In every functional the cell is held at the measured lattice, and the host's sites and the distances between them are r²SCAN's. At each charge r²SCAN relaxed many starts in the small cell (sites, bonds made or broken, spins and random moves), and the best of those in the main cell. HSE06 then relaxed the best few at the charges that might be stable, with further starts where a carrier might settle on one atom. PBE0, whose gap is wider, relaxed HSE06's lowest states again. Charged cells have Kumagai and Oba's correction (Phys. Rev. B 89, 195205), by our own code, with the static permittivity. Band edges are the perfect crystal's in the same functional, a hybrid's from a coarse mesh plus r²SCAN's change to a fine one, and they aren't shifted to the measured gap. As a check of the size, r²SCAN's lowest structures were relaxed again in the large cell. There is no spin–orbit coupling, dispersion term or vibrational energy. Each run's spin is collinear and fixed. Open shells with no net spin were tried only on dangling bonds in a covalent crystal, or where some moments had turned over by themselves. Holes on separate anions were mostly tried only with parallel spins, so their net spin is undecided.", "known_error": "Against 60 measured levels of pairs, most of them in Si and none a deep one in an oxide, this method's HSE06 missed by 0.09 eV on average and by at most 0.42, so close levels or spins may be in the wrong order, and 14 of the 60 came out metastable or at or beyond a band's edge. Against 18 measured binding energies HSE06 missed by 0.21 eV on average and by at most 0.74, nearly always binding too strongly. Other functionals' values weren't checked against measurements. Levels in wide-gap oxides and nitrides are probably less sure, since they move with the share of exact exchange. The large cell moved about 95% of r²SCAN's levels and bindings by 0.09 eV or less, though it tends to move a layered host's further. Searching 61 defects again, with three times the random moves, found a lower state in HSE06 for 5 of them, by 0.2 to 0.5 eV, and at 7 of 183 stable charges.", "definitions": "The two parts are nearest neighbours of their kinds of site, and an interstitial lies beside its partner or on an atom beside it. A binding energy is the separate parts' energy less the pair's, so it's positive where they attract. At a fixed charge the parts share it in the cheapest way that their counted states allow, which may leave a hole (h⁺) or an electron (e⁻) to the crystal. At a given Fermi level each has its own stable charge, and electrons come and go at that level. A neutral defect is the lowest of its neutral state and its charged ones with their carriers given to the crystal, at the band's edge or self-trapped. Each charge has the lowest sites, shape and spin that were found for it, so a level may join states on unlike sites. Levels are thermodynamic. Stable charges, structures and unlabelled values are HSE06's. A level at or just beyond an edge is of a localised state, and may lie inside the real gap, above all where HSE06's is too narrow. Another functional's values are for the same charges, from its own valence band, and may lie outside its own gap. They're left out where no such state was obtained in it, or its lowest isn't counted. A state isn't counted if a carrier has over 30% of its weight spread on the far half of the atoms, so shallow, hydrogen-like levels are missing, and such a donor or acceptor shows as charged across the gap. Nor is one in which the host breaks down at an extreme charge, by joining its anions with more holes than the parts bring or by further atoms leaving their sites, though most that have a milder charge's shape do count, as do most pairs with v_O at +2. Such states weren't searched in full. A state's energy is its cell's less the perfect cell's, with its electrons exchanged at the valence band's top and no reservoir for its atoms. Its nearest atoms are in Å from its middle. An atom's moment is the spin in its share of the cell, which can be a neighbour's dangling bond's. A small v is a vacancy.", "notes_with_values_in_HSE06_unless_they_name_another_method": ["Some of these results are doubtful; see the notes after them."], "band_gap_eV": {"HSE06": 5.55, "PBE0": 6.3, "r2SCAN": 4.79}, "binding_energies": {"at_fixed_charge": [{"reaction": "Be_B(0) + v_N(+1) + h⁺ → Be_B–v_N(+2)", "binding_eV": {"HSE06": 2.45}}, {"reaction": "Be_B(-1) + v_N(+1) → Be_B–v_N(0)", "binding_eV": {"HSE06": 2.98, "PBE0": 2.98, "r2SCAN": 2.89, "r2SCAN_in_the_large_cell": 2.99}}, {"reaction": "Be_B(-1) + v_N(0) → Be_B–v_N(-1)", "binding_eV": {"HSE06": 1.9, "PBE0": 1.9, "r2SCAN": 1.8, "r2SCAN_in_the_large_cell": 1.85}}, {"reaction": "Be_B(-1) + v_N(-1) → Be_B–v_N(-2)", "binding_eV": {"HSE06": 0.66, "PBE0": 0.65, "r2SCAN": 0.59, "r2SCAN_in_the_large_cell": 0.61}}], "by_fermi_level_in_HSE06": [{"fermi_level": "the valence band's top", "reaction": "Be_B(0) + v_N(+1) → Be_B–v_N(+2) + e⁻", "binding_eV": {"HSE06": 2.45}}, {"fermi_level": "mid-gap", "reaction": "Be_B(-1) + v_N(+1) → Be_B–v_N(0)", "binding_eV": {"HSE06": 2.98}}, {"fermi_level": "the conduction band's bottom", "reaction": "Be_B(-1) + v_N(-1) → Be_B–v_N(-2)", "binding_eV": {"HSE06": 0.66}}], "between_neutral_defects_in_HSE06": {"binding_eV": {"HSE06": 5.64}, "with_their_carriers_in_the_crystal": []}}, "stable_charges_in_HSE06": [2, 0, -1, -2], "charge_transition_levels": [{"transition": "(+2/0)", "above_valence_band_eV": {"HSE06": 0.08, "PBE0": 0.45, "r2SCAN": -0.47, "r2SCAN_in_the_large_cell": -0.43}, "below_conduction_band_in_HSE06_eV": 5.47}, {"transition": "(0/-1)", "above_valence_band_eV": {"HSE06": 4.43, "PBE0": 4.81, "r2SCAN": 3.83, "r2SCAN_in_the_large_cell": 3.84}, "below_conduction_band_in_HSE06_eV": 1.12}, {"transition": "(-1/-2)", "above_valence_band_eV": {"HSE06": 5.52, "PBE0": 5.91, "r2SCAN": 4.97, "r2SCAN_in_the_large_cell": 5.02}, "below_conduction_band_in_HSE06_eV": 0.03}], "levels_of_metastable_charges_between": [{"transition": "(+2/+1)", "above_valence_band_eV": {"HSE06": 0.26}, "below_conduction_band_in_HSE06_eV": 5.29}], "parts_alone": {"Be_B": {"stable_charges_in_HSE06": [0, -1], "charge_transition_levels": [{"transition": "(0/-1)", "above_valence_band_eV": {"HSE06": 0.69, "PBE0": 1.04, "r2SCAN": 0.45, "r2SCAN_in_the_large_cell": 0.55}, "below_conduction_band_in_HSE06_eV": 4.87}]}, "v_N": {"stable_charges_in_HSE06": [1, 0, -1], "charge_transition_levels": [{"transition": "(+1/0)", "above_valence_band_eV": {"HSE06": 3.35, "PBE0": 3.73, "r2SCAN": 2.74, "r2SCAN_in_the_large_cell": 2.7}, "below_conduction_band_in_HSE06_eV": 2.2}, {"transition": "(0/-1)", "above_valence_band_eV": {"HSE06": 4.28, "PBE0": 4.66, "r2SCAN": 3.75, "r2SCAN_in_the_large_cell": 3.78}, "below_conduction_band_in_HSE06_eV": 1.27}]}}, "states": [{"method": "HSE06", "charge": 3, "stable_for_fermi_levels_eV": null, "net_spin_μB": 1, "structure": "One Be lies between the sites, with 3 N at 1.59 to 1.76 Å. A 3-fold site of B is empty, 1.26 Å from the Be. A 3-fold site of N is empty, 2.18 Å from the Be. The two empty sites are 1.45 Å apart. Its largest moments, in μB, are 0.33 on N and 0.31 on N.", "energy_eV": {"HSE06": 454.497}, "of_which_Kumagai_Oba_correction_eV": 2.572}, {"method": "HSE06", "charge": 2, "stable_for_fermi_levels_eV": [0.0, 0.08], "net_spin_μB": 0, "structure": "One B lies between the sites, with 3 N at 1.42 to 1.62 Å. One Be lies between the sites, with 3 N at 1.56 to 1.89 Å. A 3-fold site of B is empty, 1.05 Å from the B and 2.92 Å from the Be. A 3-fold site of N is empty, 2.08 Å from the B and 1.99 Å from the Be. The two empty sites are 1.45 Å apart. Those two atoms are 3.65 Å apart.", "energy_eV": {"HSE06": 453.241}, "of_which_Kumagai_Oba_correction_eV": 1.223, "nearest_atoms": ["B 1.26 0.29 0.97", "Be -1.84 0.25 -0.96", "N 0.95 1.54 0.34", "N 2.20 -0.63 0.39", "N -1.52 1.56 -0.17", "N -2.90 -0.72 -0.33", "N 0.93 0.11 2.55", "N -1.60 0.10 -2.83", "B -0.35 -2.56 0.03"], "next_state_found": {"method": "HSE06", "higher_by_eV": {"HSE06": 0.03}, "net_spin_μB": 0, "structure": "One B lies between the sites, with 3 N at 1.42 to 1.63 Å. One Be lies between the sites, with 3 N at 1.54 to 1.86 Å. A 3-fold site of B is empty, 1.11 Å from the B and 3.02 Å from the Be. A 3-fold site of B is empty, 3.05 Å from the B and 1.08 Å from the Be. A 3-fold site of N is empty, 2.14 Å from the B and 2.09 Å from the Be. Those two atoms are 3.21 Å apart."}}, {"method": "HSE06", "charge": 1, "stable_for_fermi_levels_eV": null, "net_spin_μB": 1, "structure": "One Be lies between the sites, with 3 N at 1.56 to 1.93 Å. A 3-fold site of B is empty, 1.02 Å from the Be. A 3-fold site of N is empty, 1.97 Å from the Be. The two empty sites are 1.45 Å apart. Its largest moments, in μB, are 0.36 on B and 0.36 on B.", "energy_eV": {"HSE06": 453.499}, "of_which_Kumagai_Oba_correction_eV": 0.259}, {"method": "HSE06", "charge": 0, "stable_for_fermi_levels_eV": [0.08, 4.43], "net_spin_μB": 0, "structure": "One Be lies on a 3-fold site of B, with 2 N at 1.55 Å. A 3-fold site of N is empty, 1.32 Å from the Be.", "energy_eV": {"HSE06": 453.404}, "of_which_Kumagai_Oba_correction_eV": 0, "nearest_atoms": ["Be 0.00 -0.66 0.00", "B -1.20 1.40 0.00", "B 1.20 1.40 0.00", "N -1.31 -1.50 0.00", "N 1.31 -1.50 0.00"]}, {"method": "HSE06", "charge": -1, "stable_for_fermi_levels_eV": [4.43, 5.52], "net_spin_μB": 1, "structure": "One Be lies on a 3-fold site of B, with 2 N at 1.58 Å. A 3-fold site of N is empty, 1.26 Å from the Be. Its largest moments, in μB, are 0.28 on B, 0.28 on B and 0.10 on Be.", "energy_eV": {"HSE06": 457.833}, "of_which_Kumagai_Oba_correction_eV": 0.394, "nearest_atoms": ["Be 0.01 -0.63 -0.01", "B -1.05 1.33 0.00", "B 1.07 1.33 0.01", "N -1.29 -1.53 0.00", "N 1.30 -1.53 0.00"]}, {"method": "HSE06", "charge": -2, "stable_for_fermi_levels_eV": [5.52, 5.55], "net_spin_μB": 0, "structure": "One Be lies on a 3-fold site of B, with 2 N at 1.61 Å and 2 B at 2.10 Å. A 3-fold site of N is empty, 1.20 Å from the Be. Of the host's other atoms, these have drawn together: B–B from 2.50 to 1.92 Å.", "energy_eV": {"HSE06": 463.351}, "of_which_Kumagai_Oba_correction_eV": 1.435, "nearest_atoms": ["Be 0.00 -0.60 0.00", "B -0.96 1.27 0.01", "B 0.96 1.27 0.01", "N 1.29 -1.56 0.00", "N -1.29 -1.56 0.00"]}], "search": {"charges_tried": [-4, -3, -2, -1, 0, 1, 2, 3, 4], "r2SCAN_relaxations_in_the_small_cell": 322, "r2SCAN_relaxations_in_the_main_cell": 33, "HSE06_relaxations": 17}, "host_crystal": {"lattice": "measured (Wyckoff, Crystal Structures, volume 1, 1963), with the atoms relaxed in r²SCAN", "primitive_cell_Å": ["2.5040 0.0000 0.0000", "-1.2520 2.1685 0.0000", "0.0000 0.0000 6.6610"], "atoms_Å": ["B 0.0000 1.4457 1.6652", "B 1.2520 0.7228 4.9958", "N 0.0000 1.4457 4.9958", "N 1.2520 0.7228 1.6652"], "static_permittivity_in_r2SCAN_xx_yy_zz": [6.2, 6.2, 3.1], "supercells": {"small": {"atoms": 96, "nearest_image_Å": 10}, "main": {"atoms": 168, "nearest_image_Å": 12.8, "matrix": [[-2, 3, -1], [-2, 3, 1], [5, 3, -1]], "k_point": [0.23, 0.27, 0.25]}, "large": {"atoms": 344, "nearest_image_Å": 15.9}}}, "notes_on_the_results": {"notes_with_values_in_HSE06_unless_they_name_another_method": ["No state of Be_B–v_N(-3) was found, as each relaxation that ended had changed it into other defects or distorted the whole cell."]}, "run_times": ["search of many r²SCAN relaxations, four at a time, in the small cell, 14 runs (95 to 96 atoms): 223 to 976 s each on 16 vCPUs (AMD EPYC, Intel Xeon).", "r²SCAN relaxation, in the main cell, 34 runs: 31 to 227 s each on 8 vCPUs (AMD EPYC, Intel Xeon).", "HSE06 band edges, in the primitive cell (4 atoms): 6 s on 32 vCPUs (AMD EPYC).", "r²SCAN band edges, in the primitive cell, 2 runs (4 atoms): 7 s each on 32 vCPUs (AMD EPYC).", "HSE06 relaxation, in the main cell, 18 runs: 5 to 14 s each on one H100.", "r²SCAN relaxation, in the large cell, 5 runs: 4 to 7 s each on one H100.", "PBE0 relaxation, in the main cell, 5 runs: 5 to 6 s each on one H100.", "PBE0 band edges, in the primitive cell (4 atoms): 7 s on 32 vCPUs (AMD EPYC)."]}